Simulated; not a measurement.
{"material": "amorphous SiO₂/largely crystalline HfO₂ with an oxide layer of 75% Ag and 25% C", "family": "dipole layers between amorphous silica and largely crystalline hafnia", "design": {"dopant": "C", "codopant": "Ag", "share": 75}, "added_cations_1e14_per_cm2": {"Ag": 5.44, "C": 1.81}, "method": "Learned potentials made this structure. NEP89 quenched the two films, and PET-MAD relaxed them, and then, with every mass set to 25 u, melted the middle of the stack at 5000 K, held it at 3200 K for 4.5 ps, cooled it to 1400 K in 9 ps and then to 100 K, and relaxed it. r²SCAN at 500 eV (PAW, Γ point, dipole correction) then relaxed it for up to 12 steps, towards 0.12 eV/Å. Atoms tagged 0 stayed where the potentials put them, and those tagged 2 moved as one body. The undoped stacks' and crystalline oxides' values were calculated beforehand in the DFT code, with the same PAW files. A threshold shift is the vacuum step of a blank, which is the same stack with a layer of HfO₂, less this stack's. In trials with C alone, no chain of bonds joined the silica to the hafnia in 12 of 16 cells. The shift of such a cell is that of two separate faces with the oxide between them, and not of a bonded gate stack. About half of the carbon was free CO₂.", "check_against_measurements": "This method missed its check: for six elements, differences between mean shifts were 0.32 V off, where 0.25 was allowed and predicting no change gives 0.44. That supports a large change's direction, and not its size. The other quantities are unchecked. No measured shift was compared for Ag. No measured shift was compared for C.", "limits": "There is no silicon channel, gate metal or fixed charge, and the layer was put at the interface by hand. The potentials have no explicit long-range electrostatics. PET-MAD's energies favour large dipoles more than r²SCAN's do, so it probably exaggerates differences between layers. The slab's free faces can set its gap. The melt's height is fixed by an assumed volume for each oxide, which the added thickness mostly repeats.", "note": "This is one small glass. Its step scatters from glass to glass by 0.6 to 1.2 V, depending on the layer, so only the mean of many is a prediction. A state's shares are as the DFT code divides it among the atoms, and another division would give other shares.", "zero_of_the_shifts": "The blank only adds HfO₂ to HfO₂, which should shift nothing, yet its vacuum step lies 0.26 ± 0.05 V from that of the stack with no layer, for an unknown cause. So the zero of these shifts is unsure by about that much, and those from the blank were mostly more negative than the measured ones.", "threshold_shift_of_all_cells_V": {"mean": -0.906, "standard_error": 0.093, "cells": 125, "mean_from_the_stack_with_no_layer": -0.631}, "r2SCAN": {"vacuum_step_hafnia_less_silica_eV": -0.959, "slab_gap_eV": 2.19, "highest_filled_state_shares": {"Si": 0.01, "O": 0.36, "Hf": 0.02, "Ag": 0.61, "C": 0.0}, "lowest_empty_state_shares": {"Si": 0.03, "O": 0.43, "Hf": 0.11, "Ag": 0.42, "C": 0.0}, "threshold_shift_V": -0.953, "largest_force_left_eV_per_angstrom": 0.086, "dopants": {"Ag": {"effective_coordination_number": 2.67, "oxygen_bond_angstrom": 2.262, "share_of_its_oxygens_on_Si": 0.46, "share_of_its_oxygens_on_Hf": 0.54}, "C": {"effective_coordination_number": 2.9, "oxygen_bond_angstrom": 1.28, "share_of_its_oxygens_on_Si": 0.17, "share_of_its_oxygens_on_Hf": 0.67}}, "Si_O_Si_bridges": 42, "oxygens_on_one_Si": 12, "O_O_bonds": 0}, "structure_from_the_learned_potentials": {"cell_angstrom": [10.5, 10.5, 29.0], "elements": "Si Si O O O O Si Si O Si Si Si O O Si O O O O O Si Si Si O Si Si O O Si Si O Si O O O O O Si Si O O O O O O O O O O O Si O Si O O O Si O O O Si O O O O O O O O Si Si O O O O O O O O Hf Hf O Hf Hf O O Hf O O Hf Hf O O O Hf O O O O O O O Hf O O Hf Hf Hf Hf O O Hf Hf O O O Hf Hf O O O O O O Hf O O Hf Hf O O O O Hf O O Hf O O O Hf O Hf O Ag Ag O O Ag O C Ag O O Ag O C Ag O", "tags": "010100010111011111010101011000001110111100011011101101011010000110011010122222112222222112211212121211111112222112212221112122121212211111221111111111111111111", "positions_angstrom": [[0.085, 1.847, 6.339], [1.044, 8.141, 9.353], [5.733, 1.923, 9.001], [2.014, 1.088, 10.602], [9.48, 2.924, 5.708], [9.494, 8.159, 6.279], [8.336, 3.964, 6.334], [1.254, 10.395, 11.407], [6.788, 7.422, 6.049], [2.688, 2.487, 11.078], [6.893, 1.943, 10.152], [3.547, 2.072, 13.936], [6.843, 3.628, 5.76], [3.887, 7.392, 12.426], [5.027, 7.408, 11.311], [1.99, 9.648, 15.515], [5.679, 5.884, 11.25], [3.656, 2.102, 12.296], [8.656, 5.58, 6.23], [6.065, 8.591, 11.845], [0.212, 9.227, 6.63], [10.478, 3.876, 11.468], [4.4, 2.756, 8.606], [9.557, 2.876, 12.34], [8.275, 7.118, 6.711], [8.7, 7.28, 9.819], [1.44, 9.015, 10.63], [4.267, 8.167, 5.267], [3.259, 9.254, 6.018], [3.869, 7.798, 8.386], [1.657, 8.867, 5.906], [5.261, 3.991, 6.021], [1.56, 3.552, 11.55], [8.109, 5.915, 10.457], [8.04, 9.88, 13.062], [4.216, 2.88, 5.396], [4.534, 0.892, 14.468], [8.719, 3.633, 15.721], [7.058, 5.034, 11.332], [3.566, 3.188, 9.907], [1.594, 2.156, 5.79], [10.28, 0.24, 6.143], [2.362, 7.375, 8.814], [4.708, 7.872, 9.774], [10.252, 0.365, 11.71], [8.092, 7.309, 8.331], [8.35, 1.662, 9.503], [1.99, 1.62, 14.385], [6.873, 3.445, 10.872], [3.715, 9.208, 7.588], [9.133, 5.55, 13.407], [8.288, 8.682, 10.596], [5.203, 6.975, 5.946], [7.663, 5.082, 12.847], [8.313, 3.641, 7.915], [6.876, 0.617, 11.175], [7.327, 9.555, 11.592], [0.012, 2.103, 7.94], [10.317, 7.151, 9.744], [4.516, 6.73, 7.386], [3.172, 1.799, 6.067], [5.078, 5.465, 5.321], [3.427, 1.845, 7.678], [10.238, 5.308, 12.224], [10.0, 3.717, 9.927], [3.462, 0.288, 5.51], [4.916, 3.97, 7.633], [7.09, 4.071, 15.67], [9.5, 4.69, 14.745], [9.313, 2.744, 8.808], [1.494, 0.076, 14.332], [0.502, 9.185, 8.248], [8.577, 5.922, 20.096], [4.265, 4.167, 21.92], [1.788, 2.412, 23.678], [4.597, 5.917, 23.732], [9.847, 2.41, 23.732], [1.788, 5.914, 23.678], [7.487, 6.048, 16.621], [8.608, 9.676, 17.84], [3.154, 9.414, 22.205], [7.037, 9.415, 23.676], [5.742, 7.663, 23.306], [0.491, 4.159, 23.307], [4.265, 0.665, 21.921], [1.737, 7.664, 21.719], [0.49, 7.66, 23.306], [9.46, 9.563, 19.986], [8.619, 2.18, 14.948], [0.493, 0.66, 23.307], [8.405, 9.413, 22.204], [1.825, 0.48, 19.145], [7.155, 4.274, 18.77], [9.517, 0.661, 21.92], [5.472, 3.874, 19.8], [6.987, 7.66, 21.719], [3.487, 2.523, 20.089], [1.788, 9.412, 23.678], [0.627, 2.906, 19.366], [7.039, 5.915, 23.679], [3.57, 10.269, 17.557], [3.762, 9.296, 20.158], [9.348, 4.024, 19.189], [0.369, 5.525, 19.477], [5.674, 5.932, 20.13], [9.038, 8.834, 14.814], [2.136, 4.348, 19.182], [3.154, 5.916, 22.205], [5.74, 0.663, 23.307], [4.596, 9.413, 23.731], [7.035, 2.412, 23.676], [3.822, 0.593, 19.318], [9.147, 1.181, 13.153], [9.848, 5.911, 23.729], [1.737, 4.163, 21.722], [7.621, 9.398, 16.041], [8.404, 2.41, 22.206], [8.405, 5.911, 22.204], [4.594, 2.416, 23.733], [9.334, 3.74, 17.198], [4.202, 4.339, 18.468], [1.796, 4.89, 17.369], [9.515, 4.159, 21.921], [8.826, 2.29, 20.111], [3.154, 2.415, 22.204], [6.987, 0.662, 21.72], [5.531, 7.576, 18.156], [5.74, 4.164, 23.308], [1.488, 9.755, 17.487], [6.985, 4.164, 21.722], [10.12, 8.704, 16.46], [1.737, 0.665, 21.72], [9.516, 7.662, 21.917], [4.346, 7.402, 19.693], [10.314, 0.016, 14.378], [2.991, 6.029, 20.094], [0.002, 0.993, 19.885], [7.624, 1.231, 17.818], [4.266, 7.665, 21.918], [9.847, 9.41, 23.731], [7.098, 6.36, 18.636], [8.645, 7.722, 18.441], [10.212, 7.442, 19.763], [1.206, 8.172, 18.628], [3.778, 5.468, 13.399], [6.473, 1.545, 14.997], [5.554, 5.688, 15.562], [3.851, 3.564, 14.388], [0.458, 6.441, 16.696], [1.931, 10.041, 12.862], [6.693, 0.864, 18.584], [5.298, 9.389, 16.398], [6.635, 10.117, 18.891], [9.119, 7.108, 13.87], [4.272, 9.285, 13.679], [10.236, 0.378, 17.886], [6.653, 5.314, 15.935], [3.628, 4.389, 16.323], [5.753, 1.667, 19.034]]}, "structure_after_r2SCAN": {"cell_angstrom": [10.5, 10.5, 29.0], "elements": "Si Si O O O O Si Si O Si Si Si O O Si O O O O O Si Si Si O Si Si O O Si Si O Si O O O O O Si Si O O O O O O O O O O O Si O Si O O O Si O O O Si O O O O O O O O Si Si O O O O O O O O Hf Hf O Hf Hf O O Hf O O Hf Hf O O O Hf O O O O O O O Hf O O Hf Hf Hf Hf O O Hf Hf O O O Hf Hf O O O O O O Hf O O Hf Hf O O O O Hf O O Hf O O O Hf O Hf O Ag Ag O O Ag O C Ag O O Ag O C Ag O", "tags": "010100010111011111010101011000001110111100011011101101011010000110011010122222112222222112211212121211111112222112212221112122121212211111221111111111111111111", "positions_angstrom": [[0.085, 1.847, 6.339], [1.036, 8.123, 9.342], [5.733, 1.923, 9.001], [1.971, 1.064, 10.573], [9.48, 2.924, 5.708], [9.494, 8.159, 6.279], [8.336, 3.964, 6.334], [1.203, 10.372, 11.377], [6.788, 7.422, 6.049], [2.688, 2.433, 11.074], [6.904, 1.899, 10.132], [3.628, 1.853, 13.908], [6.843, 3.628, 5.76], [3.89, 7.232, 12.398], [5.022, 7.323, 11.282], [1.863, 9.519, 15.446], [5.68, 5.81, 11.156], [3.661, 2.005, 12.27], [8.656, 5.58, 6.23], [6.065, 8.503, 11.799], [0.212, 9.227, 6.63], [10.495, 3.82, 11.48], [4.4, 2.756, 8.606], [9.586, 2.813, 12.346], [8.275, 7.118, 6.711], [8.716, 7.232, 9.807], [1.418, 8.983, 10.623], [4.267, 8.167, 5.267], [3.259, 9.254, 6.018], [3.869, 7.798, 8.386], [1.657, 8.867, 5.906], [5.261, 3.991, 6.021], [1.577, 3.505, 11.562], [8.131, 5.86, 10.424], [8.007, 9.791, 13.026], [4.216, 2.88, 5.396], [4.536, 0.585, 14.346], [8.571, 3.55, 15.633], [7.064, 4.983, 11.28], [3.566, 3.162, 9.914], [1.594, 2.156, 5.79], [10.28, 0.24, 6.143], [2.362, 7.375, 8.814], [4.702, 7.851, 9.766], [10.188, 0.306, 11.661], [8.092, 7.309, 8.331], [8.353, 1.634, 9.463], [2.048, 1.529, 14.393], [6.893, 3.39, 10.855], [3.715, 9.208, 7.588], [9.104, 5.481, 13.374], [8.306, 8.624, 10.586], [5.203, 6.975, 5.946], [7.643, 5.024, 12.796], [8.313, 3.641, 7.915], [6.9, 0.561, 11.144], [7.314, 9.48, 11.56], [0.012, 2.103, 7.94], [10.33, 7.103, 9.706], [4.516, 6.73, 7.386], [3.172, 1.799, 6.067], [5.078, 5.465, 5.321], [3.427, 1.845, 7.678], [10.242, 5.25, 12.225], [10.004, 3.689, 9.938], [3.462, 0.288, 5.51], [4.916, 3.97, 7.633], [6.952, 3.994, 15.474], [9.417, 4.623, 14.724], [9.313, 2.744, 8.808], [1.44, 0.026, 14.305], [0.502, 9.185, 8.248], [8.383, 5.645, 20.02], [4.066, 3.87, 21.825], [1.59, 2.114, 23.582], [4.399, 5.619, 23.636], [9.649, 2.112, 23.637], [1.59, 5.617, 23.583], [7.309, 5.886, 16.568], [8.454, 9.405, 17.788], [2.956, 9.116, 22.109], [6.839, 9.118, 23.581], [5.544, 7.365, 23.211], [0.292, 3.862, 23.212], [4.066, 0.367, 21.825], [1.539, 7.367, 21.624], [0.292, 7.363, 23.211], [9.274, 9.285, 19.912], [8.521, 2.104, 14.861], [0.295, 0.363, 23.212], [8.207, 9.115, 22.109], [1.684, 0.247, 19.036], [6.951, 4.02, 18.682], [9.319, 0.364, 21.824], [5.228, 3.6, 19.67], [6.789, 7.363, 21.624], [3.326, 2.235, 20.001], [1.59, 9.115, 23.582], [0.438, 2.637, 19.234], [6.84, 5.618, 23.584], [3.446, 9.915, 17.505], [3.558, 9.003, 20.081], [9.146, 3.76, 19.12], [0.176, 5.245, 19.413], [5.454, 5.659, 20.04], [8.993, 8.758, 14.732], [1.949, 4.079, 19.035], [2.955, 5.619, 22.11], [5.542, 0.366, 23.212], [4.398, 9.116, 23.636], [6.837, 2.115, 23.581], [3.679, 0.296, 19.231], [9.066, 1.123, 13.105], [9.65, 5.613, 23.634], [1.539, 3.866, 21.626], [7.538, 9.189, 15.94], [8.206, 2.113, 22.11], [8.206, 5.614, 22.109], [4.396, 2.119, 23.637], [9.142, 3.581, 17.126], [3.985, 4.083, 18.348], [1.539, 4.717, 17.275], [9.316, 3.862, 21.825], [8.652, 1.996, 20.013], [2.956, 2.118, 22.109], [6.789, 0.365, 21.625], [5.361, 7.333, 18.104], [5.541, 3.867, 23.213], [1.344, 9.497, 17.422], [6.786, 3.867, 21.626], [10.037, 8.539, 16.39], [1.539, 0.368, 21.624], [9.317, 7.365, 21.822], [4.115, 7.108, 19.581], [10.259, 0.013, 14.341], [2.777, 5.724, 20.012], [-0.15, 0.731, 19.804], [7.418, 0.976, 17.636], [4.068, 7.368, 21.823], [9.649, 9.113, 23.636], [6.913, 6.092, 18.574], [8.504, 7.443, 18.349], [10.059, 7.157, 19.686], [1.052, 7.913, 18.576], [3.951, 5.245, 13.432], [6.411, 1.316, 15.078], [5.511, 5.711, 15.27], [4.14, 3.256, 14.46], [0.282, 6.304, 16.526], [1.876, 10.023, 12.826], [6.514, 0.616, 18.434], [5.161, 8.939, 16.309], [6.476, 9.877, 18.79], [9.078, 7.042, 13.799], [4.153, 9.047, 13.641], [10.06, 0.12, 17.847], [6.524, 5.236, 15.751], [2.92, 4.109, 15.891], [5.568, 1.412, 18.882]]}, "run_times": ["melt and quench of 2 cells with the learned potential PET-MAD, 64 runs (159 atoms): 2,135 to 7,452 s each on 4 vCPUs (AMD EPYC, Intel Xeon).", "r²SCAN relaxation, 126 runs (159 atoms): 114 to 886 s each on 16 vCPUs (AMD EPYC, Intel Xeon).", "HSE06 single point, 4 runs (159 atoms): 567 to 666 s each on 16 vCPUs (AMD EPYC, Intel Xeon)."]}